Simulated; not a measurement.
{"formula": "NiBi3", "space_group": "Im-3", "property": "optical response and colour of a metal", "method": {"name": "r²SCAN+rVV10", "program": "dft", "known_error": "In our tests on 21 metals, its reflectance near 633 nm missed the measured one by 4 percentage points in the median, but by 19 to 28 in copper, TiN and AuAl₂, and in an earlier test by 38 in VN."}, "notes": ["The spectrum is that of independent particles, without local fields or spin–orbit coupling. The free electrons' damping isn't calculated, but taken as 0.1 eV. The transitions between bands are smeared by 0.1 eV, and their lifetimes, which would smooth peaks and dips, are left out.", "A reflectance is a flat surface's at normal incidence, and the colour is that of its mirror reflection in daylight. They and ε are means over polarisations. The film is free-standing and has that mean ε, and the sunlight is AM1.5G. The sphere is far smaller than the wavelength, and a value for a range is a mean over photon energy. The dip is the lowest clear local minimum from 390 to 750 nm, and its place is only rough.", "The lowest plasmon is taken as the first energy at which ε₁ rises through zero with an ε₂ under 2, or under 5 if that zero is sharp. The strongest peak of energy loss can lie far higher. Over 8 eV ε₁ often grazes zero, so the plasmon can be many eV wide, and another zero could have counted. Its energy hasn't been tested against measurement."], "structure": {"cell": {"a": 9.532}, "sites": [["Ni", "8c", 0.25, 0.25, 0.25], ["Bi", "24g", 0, 0.1617, 0.33]], "relaxed_in": "r²SCAN+rVV10", "starting_structure": "a guess, made by putting other elements into another crystal's structure, and relaxing or resizing it with learned potentials"}, "values": {"unscreened_plasma_energy_of_free_electrons_eV": 3.85, "lowest_plasmon_eV": 14.98, "interband_onset_eV": null, "reflectance_percent": {"450 nm": 57, "550 nm": 62, "633 nm": 63, "650 nm": 64}, "permittivity_at_633_nm": {"ε1": -7.6, "ε2": 24}, "dip_in_reflectance": {"wavelength_nm": 410, "reflectance_percent": 55}, "interband_ε2": {"0.5 eV": 76, "0.75 eV": 67, "1 eV": 52, "1.25 eV": 45, "1.5 eV": 33, "2 eV": 23, "3 eV": 16, "5 eV": 5.4}, "plasmonic_quality_−ε1/ε2_at_633_nm": 0.32, "colour_CIELAB": {"L*": 83, "a*": 0, "b*": 4, "C*": 4}, "sunlight_absorbed_by_an_opaque_piece_percent": 34, "daylight_through_a_10_nm_film_percent": 20, "absorption_of_a_small_sphere_in_water_um2_per_um3": {"400 to 700 nm": 14, "700 to 1350 nm": 3.7}, "mean_interband_ε2_from_800_to_2500_nm": 54}, "ground_state": {"method": "r²SCAN+rVV10", "program": "dft", "energy_above_hull_meV_per_atom": 15, "magnetic_order": "none"}, "notes_on_the_results": {"notes": ["With the transitions between bands, the lowest plasmon lies at 14.98 eV, where the mean ε₁ rises through zero and ε₂, with the free electrons' part, is 0.63.", "The mean ε₂ of the transitions between bands is already over 1 at 0.3 eV, the lowest energy that is looked at, so no onset is given. A clear window, in which it stays under 1 just above the plasmon, is looked for only where the plasmon lies under 5 eV.", "The absorption of a small sphere of it in water has no strong, clear peak between 0.5 and 5 eV, but rises to 86 μm² per μm³ by 5 eV. The sphere's plasmon needs ε₁ near −3.5 and a small ε₂."]}, "run_times": {"this_property": ["r²SCAN+rVV10 single point with independent-particle optics (16 atoms, 6×6×6 k-mesh, 266 bands, k·p interpolation between the k-points): 55 s on 16 vCPUs (Intel Xeon)."]}}